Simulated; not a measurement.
{"formula": "CsRb2YF6", "space_group": "C2/m", "property": "effective masses", "method": {"name": "r²SCAN without spin–orbit coupling or phonons, as the bare bands' conductivity masses, averaged over each edge's carriers at 300 K", "program": "The DFT code and BoltzTraP2 26.3.1", "known_error": "We have no test on bands as narrow as its holes', whose masses depend strongly on the functional, and whose real carriers often hop as small polarons, while in our tests the electrons' masses of 12 semiconductors were 8% off HSE06's."}, "notes": ["A carrier's mass is the harmonic mean over directions.", "The distance to the next band is the least at one k-point, among the states within 0.1 eV of the edge.", "Coordinates of k are in the reciprocal axes of the conventional cell.", "The remaining notes are on the crystal's structure and ground state.", "The gap of a halide in r²SCAN is typically 25 to 35% too narrow, by our tests."], "caution": "Some of these results are doubtful; see the notes after them.", "structure": {"cell": {"a": 11.502, "b": 6.742, "c": 6.876, "beta": 122.83}, "sites": [["Cs", "2a", 0, 0, 0], ["Rb", "4i", 0.2444, 0, 0.7196], ["Y", "2d", 0, 0.5, 0.5], ["F", "4i", 0.3018, 0, 0.1681], ["F", "8j", 0.0791, 0.275, 0.3743]], "relaxed_in": "r²SCAN", "starting_structure": "a calculated one from the Alexandria database"}, "values": {"electron_mass_mₑ": 0.55, "electron_masses_by_direction_mₑ": {"at 15° from a": 0.52, "along b": 0.53, "at 15° from the normal to the ab plane": 0.6}, "electron_density_of_states_mass_mₑ": 0.54, "effective_density_of_conduction_states_at_300_K_per_cm3": 1e+19, "conduction_bottom_at": "Γ", "distance_to_the_next_conduction_band_eV": 2.05, "hole_mass_mₑ": 11, "hole_masses_by_direction_mₑ": {"at 16° from [101]": 5.9, "along b": 18, "at 16° from [10−1]": 24}, "hole_density_of_states_mass_mₑ": 13, "effective_density_of_valence_states_at_300_K_per_cm3": 1.2e+21, "valence_top_at": "zone-boundary point k = (0, 0, 0.5)", "distance_to_the_next_valence_band_eV": 0.0}, "ground_state": {"method": "r²SCAN", "program": "dft", "energy_above_hull_meV_per_atom": 32, "magnetic_order": "none"}, "notes_on_the_results": {"notes": ["A check of the slopes at some points suggests that the interpolation makes the holes about 8% too heavy.", "The remaining notes are on the crystal's structure and ground state.", "The crystal's relaxation began in space group P-1 with 10 atoms in the primitive cell, and ended within 0.03 Å of the higher symmetry of space group C2/m."]}, "run_times": {"this_property": ["r²SCAN single point with band energies, 5 runs (10 atoms, 48 k-points): from 6 s (bands at 122 k-points) to 24 s (bands at 320 k-points) on 16 vCPUs (Intel Xeon), summing to 77 s.", "BoltzTraP2, band interpolation and Boltzmann transport (10 atoms, 11 bands, 660 irreducible k-points): 16 s on 4 vCPUs (AMD EPYC).", "Together these used 22 vCPU-minutes."]}}